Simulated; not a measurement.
{"formula": "CuInSiTe4", "space_group": "I-4", "property": "Seebeck coefficient against doping and temperature", "of": {"carriers": "electrons"}, "method": {"name": "Boltzmann equation at a constant relaxation time, on HSE06's bands with spin–orbit coupling, as our own script fitted them to its levels and r²SCAN's", "program": "The DFT code and BoltzTraP2 26.3.1", "known_error": "In our only tests with gaps over 1 eV in r²SCAN, on three oxides and TiCoSb, whose gaps reach 2.2 eV, it fell short of all 14 measured coefficients, typically by a third."}, "notes": ["BoltzTraP2 interpolated the bands from 299 k-points that symmetry leaves distinct, and misses further points near the edges by about 2 meV.", "Each mass is that of one parabolic band with as many electrons and the same conductivity or Seebeck coefficient.", "The values without an axis are for grains of all orientations side by side.", "While one sign of carrier conducts, the coefficient depends on how the relaxation time changes with energy, and not on its length. The second set of values has scattering in proportion to the density of states, which in doped crystals missed measurements by more, nearly always falling short, and sometimes had the wrong sign.", "Doping only moves the Fermi level in the static crystal's bands, which is crude at 10²¹ per cm³. Phonon drag and polarons are left out, and whether the crystal can be so doped or so heated isn't calculated.", "The remaining notes are on the crystal's structure and ground state.", "r²SCAN+rVV10 puts Cu's and Ag's filled d levels too high, so such a compound's gap is typically 0.6 to 1.1 eV too narrow, and can close.", "With spin–orbit coupling a gap in r²SCAN+rVV10 is usually too narrow, so it needn't be nearer the real one than the gap without."], "caution": "Some of these results are doubtful; see the notes after them.", "structure": {"cell": {"a": 6.192, "c": 11.266}, "sites": [["Cu", "2a", 0, 0, 0], ["In", "2b", 0, 0, 0.5], ["Si", "2c", 0, 0.5, 0.25], ["Te", "8g", 0.2335, 0.2324, 0.1383]], "relaxed_in": "r²SCAN+rVV10", "starting_structure": "a calculated one, made by putting other elements into a structure from the Materials Project or the Crystallography Open Database and relaxing it with the learned potential PET-OMat"}, "values": {"net_doping_per_cm3": [1e+18, 1e+19, 1e+20, 1e+21], "seebeck_coefficient_microvolt_per_K": {"300 K": [-516, -321, -148, -49], "600 K": [-625, -427, -239, -95], "900 K": [-690, -492, -298, -132]}, "seebeck_coefficient_with_scattering_by_density_of_states_microvolt_per_K": {"300 K": [-445, -253, -93, -8], "600 K": [-545, -348, -162, -29], "900 K": [-604, -407, -215, -57]}, "seebeck_coefficient_by_axis_microvolt_per_K": {"a": {"300 K": [-522, -326, -152, -51], "600 K": [-631, -434, -245, -99], "900 K": [-697, -499, -305, -137]}, "c": {"300 K": [-500, -307, -137, -36], "600 K": [-602, -405, -216, -76], "900 K": [-663, -466, -272, -110]}}, "conductivity_over_relaxation_time_1e18_per_ohm_m_s": {"300 K": [0.049, 0.49, 4.9, 41], "600 K": [0.046, 0.46, 4.6, 38], "900 K": [0.041, 0.41, 4.0, 34]}, "conductivity_over_relaxation_time_by_axis_1e18_per_ohm_m_s": {"a": {"300 K": [0.054, 0.54, 5.5, 50], "600 K": [0.053, 0.53, 5.3, 46], "900 K": [0.049, 0.49, 4.8, 42]}, "c": {"300 K": [0.04, 0.39, 3.6, 22], "600 K": [0.033, 0.32, 3.1, 20], "900 K": [0.026, 0.26, 2.5, 18]}}, "undoped_seebeck_coefficient_microvolt_per_K": {"900 K": -115}, "undoped_seebeck_coefficient_with_scattering_by_density_of_states_microvolt_per_K": {"900 K": 324}, "undoped_seebeck_coefficient_by_axis_microvolt_per_K": {"a": {"900 K": -199}, "c": {"900 K": 127}}, "undoped_conductivity_over_relaxation_time_1e18_per_ohm_m_s": {"900 K": 0.00061}, "undoped_conductivity_over_relaxation_time_by_axis_1e18_per_ohm_m_s": {"a": {"900 K": 0.00068}, "c": {"900 K": 0.00047}}, "undoped_carriers_of_each_sign_per_cm3": {"900 K": 8000000000000000.0}, "fermi_level_above_the_conduction_band_bottom_eV": {"300 K": [-0.09, -0.02, 0.06, 0.24], "600 K": [-0.23, -0.11, 0.02, 0.22], "900 K": [-0.41, -0.23, -0.05, 0.19]}, "conductivity_mass_in_electron_masses": {"300 K": [0.58, 0.58, 0.58, 0.69], "600 K": [0.61, 0.61, 0.62, 0.75], "900 K": [0.68, 0.69, 0.7, 0.83]}, "seebeck_mass_in_electron_masses": {"300 K": [1.2, 1.2, 1.3, 1.6], "600 K": [1.4, 1.4, 1.4, 1.7], "900 K": [1.5, 1.5, 1.6, 1.7]}, "highest_power_factor_over_relaxation_time_1e10_W_per_m_K2_s": {"300 K": 12, "600 K": 35, "900 K": 60}, "doping_at_that_power_factor_per_cm3": {"300 K": 3e+20, "600 K": 5e+20, "900 K": 8e+20}, "seebeck_coefficient_at_that_power_factor_microvolt_per_K": {"300 K": -86, "600 K": -126, "900 K": -146}, "with_a_coefficient_of_at_least_100_microvolt_per_K": {"highest_power_factor_over_relaxation_time_1e10_W_per_m_K2_s": {"300 K": 12}, "doping_at_that_power_factor_per_cm3": {"300 K": 2e+20}, "seebeck_coefficient_at_that_power_factor_microvolt_per_K": {"300 K": -100}}, "gap_of_these_bands_eV": 1.51}, "ground_state": {"method": "r²SCAN+rVV10", "program": "dft", "energy_above_hull_meV_per_atom": 18, "magnetic_order": "none"}, "notes_on_the_results": {"notes": ["The bands are r²SCAN's, corrected by a fit to HSE06's own levels at 46 k-points. Near the edges the fit misses a point that is left out of it by about 6 meV, on average.", "The bands have a gap of 1.51 eV, against a gap of 1.06 eV in r²SCAN with spin–orbit coupling.", "Within 0.3 eV of their bottom, the conduction bands have minima at a point near k = (0.01, 0.01, 0.89) (2 valleys), at the zone-boundary point k = (0.5, 0.5, 0) (2 valleys, 0.03 eV higher), at Γ (one valley, 0.13 eV higher) and at a point near k = (0.51, 0.46, 0) (4 valleys, in one spin–orbit branch, 0.24 eV higher). Here k is in the reciprocal axes of the conventional cell. Valleys with a barrier of under 15 meV between them count as one. Where the coupling parts the spins, a valley that is named for a point may lie beside it.", "The undoped values hang on the gap, and the coefficient above all on the assumption that electrons and holes have the same relaxation time. At 900 K the two sets disagree even in its sign, so the bands alone don't settle it. At 900 K they hold only for a perfect crystal, since a real one's defects can outnumber so few carriers. At 300 and 600 K the gap is too wide for the sums to give them.", "The highest power factor is sought among the dopings of 10¹⁷ to 10²¹ per cm³ that give the coefficient the carriers' own sign, and leave the Fermi level within 0.5 eV of the gap. At 300 K its coefficient is under 100 μV/K in size, so the carriers' own conduction of heat would leave a poor thermoelectric."]}, "run_times": {"this_property": ["r²SCAN single point, 2 runs (7 atoms): 12 s (4×4×4 k-mesh) and 17 s (200 k-points) on 4 vCPUs (AMD EPYC).", "r²SCAN single point with band energies, 3 runs (7 atoms, 4×4×4 k-mesh): from 11 s (bands at 6 k-points) to 23 s (bands at 62 k-points) on 4 vCPUs (AMD EPYC), summing to 47 s.", "r²SCAN+SOC single point with band energies, 5 runs (7 atoms, 4×4×4 k-mesh): from 13 s (bands at 34 k-points) to 57 s (bands at 75 k-points) on 16 vCPUs, summing to 2.8 min.", "r²SCAN+SOC single point with band energies, 4 runs (7 atoms, 4×4×4 k-mesh): from 27 s (bands at 3 k-points) to 49 s (bands at 7 k-points) on 4 vCPUs (Intel Xeon), summing to 2.3 min.", "Gaussian-process model of a hybrid's correction to the bands, 3 runs: 2 s each on 4 vCPUs (Intel Xeon), summing to 6 s.", "HSE06+SOC single point with band energies, 2 runs (7 atoms, 16 k-points, light settings): 1.7 min (bands at 23 k-points) and 3.3 min (bands at 18 k-points) on 16 vCPUs.", "BoltzTraP2, band interpolation and Boltzmann transport (7 atoms, 14 bands, 299 irreducible k-points): 13 s on 4 vCPUs (Intel Xeon).", "BoltzTraP2, band interpolation and search for valleys (7 atoms, 14 bands, 299 irreducible k-points): 11 s on 4 vCPUs (Intel Xeon).", "Together these used 2.3 vCPU-hours."]}}